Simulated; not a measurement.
{"formula": "Zn2V3O8", "space_group": "C2/m", "property": "phonon spectrum", "method": {"name": "harmonic phonons by finite displacements in r²SCAN+U", "program": "The DFT code for the forces and phonopy 4.13 for the interpolation, with our own scripts for the force constants and sums", "known_error": "In our tests of r²SCAN on magnetic insulators, mostly with a U, the highest optical frequency at Γ, without any longitudinal shift, was typically 1% from the measured one and at worst 35% (17 crystals), and the entropy, which lacks the spins' part, up to 22% too low (4)."}, "notes": ["The force constants are from frozen waves at 8 distinct wavevectors, on a superlattice that is at least 9 Å across.", "Its magnetic state has less symmetry than its space group, as has any distortion that comes with it, which can split modes, and where it makes two kinds of one named point, the softer is listed.", "The LO–TO splitting is from Born charges and ε∞ found by perturbation theory with PBEsol+U, on the crystal as relaxed in PBEsol+U, with a U of 2.4 eV on V, so the longitudinal modes and the highest frequency are less sure than the rest.", "The optical frequencies at Γ are without the shift of the longitudinal modes.", "The sums over the modes are given whether or not the crystal survives to each temperature, and leave out anharmonicity, thermal expansion and the spins' part.", "An instability between the calculated wavevectors could be missed, as could a weak one to a uniform strain.", "The Debye temperature is that of a Debye spectrum with the same mean frequency, and can lie far from the usual one, which rests on the sound waves.", "Wavevectors q are in the reciprocal axes of the conventional cell.", "The remaining notes are on the crystal's structure and ground state.", "r²SCAN+U can choose the wrong magnetic order, or give one to a crystal that really has none.", "A U can give moments to a compound with one d electron that really has none, as it does the metal SrVO₃, and VO₂, whose ions really pair."], "caution": "Some of these results are doubtful; see the notes after them.", "values": {"has_imaginary_modes": false, "highest_frequency_cm-1": 763, "optical_frequencies_at_gamma_cm-1": [127, 131, 132, 151, 160, 183, 206, 208, 233, 248, 254, 257, 294, 300, 315, 356, 374, 375, 386, 409, 424, 427, 444, 448, 479, 482, 483, 505, 541, 593, 621, 627, 633, 694, 701, 723], "highest_longitudinal_frequency_at_gamma_cm-1": 749, "frequencies_at_zone_boundary_cm-1": {"q = (1, 0, 0)": [49, 52, 114, 118, 142, 142, 165, 191, 196, 208, 221, 225, 239, 255, 261, 275, 297, 343, 358, 370, 376, 380, 396, 421, 427, 440, 448, 470, 485, 498, 547, 568, 576, 599, 644, 666, 691, 731, 763], "q = (0, 0, 1/2)": [60, 94, 117, 130, 133, 139, 143, 190, 199, 204, 209, 217, 260, 262, 277, 294, 321, 339, 347, 371, 374, 378, 394, 427, 429, 433, 443, 475, 505, 515, 522, 543, 580, 629, 665, 679, 708, 745, 750], "q = (1, 0, 1/2)": [65, 78, 112, 120, 140, 146, 150, 158, 184, 196, 199, 230, 260, 287, 297, 304, 312, 330, 344, 375, 376, 382, 388, 412, 433, 434, 472, 478, 499, 510, 537, 539, 591, 616, 642, 678, 702, 723, 761], "q = (1/2, 1/2, 1/2)": [77, 99, 111, 113, 143, 153, 158, 168, 174, 197, 235, 238, 246, 298, 303, 313, 329, 337, 340, 356, 369, 378, 384, 397, 406, 431, 462, 484, 500, 508, 510, 570, 574, 623, 655, 698, 701, 719, 739], "q = (1/2, 1/2, 0)": [89, 110, 113, 117, 120, 142, 162, 167, 181, 186, 204, 247, 252, 266, 288, 300, 310, 316, 359, 364, 372, 390, 408, 410, 440, 458, 462, 492, 498, 510, 528, 578, 602, 611, 650, 676, 692, 712, 716]}, "dispersion_cm-1": {"(ζ, 0, 0)": {"ζ = 0": [0, 0, 0, 127, 132, 151, 151, 183, 188, 208, 233, 236, 248, 254, 274, 294, 300, 315, 356, 374, 377, 386, 409, 424, 427, 444, 453, 479, 483, 498, 541, 574, 593, 621, 627, 634, 694, 723, 747], "ζ = 1/2*": [12, 42, 115, 128, 129, 133, 152, 167, 201, 209, 230, 236, 242, 256, 265, 284, 302, 321, 355, 370, 381, 386, 406, 423, 426, 436, 454, 470, 490, 495, 543, 581, 585, 596, 636, 656, 693, 727, 755], "ζ = 1": [49, 52, 114, 118, 142, 142, 165, 191, 196, 208, 221, 225, 239, 255, 261, 275, 297, 343, 358, 370, 376, 380, 396, 421, 427, 440, 448, 470, 485, 498, 547, 568, 576, 599, 644, 666, 691, 731, 763]}, "(0, ζ, 0)": {"ζ = 0": [0, 0, 0, 127, 131, 132, 152, 160, 183, 206, 208, 233, 248, 254, 257, 300, 311, 356, 374, 375, 386, 406, 409, 424, 444, 448, 479, 482, 483, 505, 541, 572, 593, 621, 633, 672, 694, 701, 723], "ζ = 1/2*": [74, 84, 111, 124, 133, 145, 149, 172, 175, 195, 213, 245, 256, 261, 290, 305, 312, 320, 354, 362, 375, 387, 406, 430, 439, 453, 462, 491, 495, 509, 519, 588, 603, 607, 647, 682, 692, 710, 715], "ζ = 1": [49, 52, 114, 118, 142, 142, 165, 191, 196, 208, 221, 225, 239, 255, 261, 275, 297, 343, 358, 370, 376, 380, 396, 421, 427, 440, 448, 470, 485, 498, 547, 568, 576, 599, 644, 666, 691, 731, 763]}, "(0, 0, ζ)": {"ζ = 0": [0, 0, 0, 127, 132, 151, 160, 179, 183, 208, 212, 233, 248, 254, 294, 300, 315, 330, 374, 374, 386, 409, 413, 424, 427, 444, 448, 479, 483, 498, 541, 593, 597, 621, 627, 694, 700, 723, 748], "ζ = 1/4*": [56, 61, 115, 130, 139, 142, 145, 172, 185, 207, 216, 231, 239, 246, 285, 312, 333, 336, 346, 370, 377, 398, 416, 419, 421, 440, 444, 476, 492, 507, 543, 550, 588, 625, 655, 689, 702, 735, 749], "ζ = 1/2": [60, 94, 117, 130, 133, 139, 143, 190, 199, 204, 209, 217, 260, 262, 277, 294, 321, 339, 347, 371, 374, 378, 394, 427, 429, 433, 443, 475, 505, 515, 522, 543, 580, 629, 665, 679, 708, 745, 750]}}, "density_of_states": {"bin_width_cm-1": 40, "percent_of_modes": [0, 2, 6, 10, 7, 6, 6, 6, 7, 9, 8, 5, 7, 4, 4, 3, 3, 5, 4, 0]}, "mean_frequency_cm-1": 371, "mean_frequency_by_element_cm-1": {"Zn": 167, "V": 293, "O": 451}, "debye_temperature_of_the_mean_frequency_K": 712, "widest_gap_cm-1": 0, "zero_point_energy_meV_per_atom": 69.0, "vibrational_free_energy_meV_per_atom": {"50 K": 69, "100 K": 68, "200 K": 60, "298 K": 44, "600 K": -38, "1000 K": -201}, "vibrational_entropy_J_per_K_mol_atoms": {"50 K": 1.0, "100 K": 4.1, "200 K": 11.5, "298 K": 18.2, "600 K": 33.0, "1000 K": 45.1}, "isochoric_heat_capacity_J_per_K_mol_atoms": {"50 K": 2.4, "100 K": 7.0, "200 K": 14.6, "298 K": 18.8, "600 K": 23.0, "1000 K": 24.2}, "isochoric_specific_heat_at_298_K_J_per_g_K": 0.593, "mean_on_site_force_constant_N_per_m": {"Zn": 134, "V": 347, "O": 218}, "rms_displacement_along_one_axis_at_298_K_Å": null, "rms_displacement_along_one_axis_at_0_K_Å": null, "rms_displacement_by_axis_at_298_K_Å": null}, "structure": {"cell": {"a": 9.859, "b": 5.848, "c": 4.905, "beta": 102.15}, "sites": [["Zn", "4i", 0.2892, 0, 0.9081], ["V", "2a", 0, 0, 0], ["V", "4h", 0, 0.2655, 0.5], ["O", "4i", 0.0997, 0, 0.356], ["O", "4i", 0.3948, 0, 0.6152], ["O", "8j", 0.1189, 0.2281, 0.8552]], "relaxed_in": "r²SCAN+U (U = 1 eV on V)", "starting_structure": "a calculated one from the Alexandria database"}, "ground_state": {"method": "r²SCAN+U", "program": "dft", "energy_above_hull_meV_per_atom": 46, "magnetic_order": "antiferromagnetic"}, "notes_on_the_results": {"notes": ["No mode is imaginary at the wavevectors that were calculated. Between them the interpolation dips to 13i cm⁻¹ in a few modes, which is probably its own error. Calculated directly at q = (1/3, 0, 0), where it gave 10i, the lowest mode is 19 cm⁻¹.", "The zone's boundary is listed only where a wave doubles the cell. The softest mode there has 55% of its kinetic energy on V and 41% on O, and moves the atoms mostly along b.", "The spectrum has no gap wider than 6 cm⁻¹.", "The displacements are unsettled and may be far off, and the sums at 50 to 200 K are less sure than the rest, since they rest on the longest waves, which the interpolation makes too soft.", "The forces are those of its calculated antiferromagnetic order at 0 K.", "The dispersion's lines are in the reciprocal axes of the conventional cell, and run from Γ up to the wave that doubles the primitive cell. A point with * is interpolated, which is least sure for the lowest branches, and can make a real mode imaginary. At ζ = 0 the longitudinal modes have their shift for that direction. On a superlattice under 10 Å across, a low mode with * can be off by half or more, as one was in our test of HfVGe. The moments make some equivalent directions unlike. Each line is only one of those, and its indices don't say which. Here the interpolation may well make the lowest modes too soft.", "The remaining notes are on the crystal's structure and ground state.", "Another structure of this formula, one from the Materials Project in space group P31c, lies 18 meV per atom below the crystal."]}, "run_times": {"this_property": ["r²SCAN+U single point, 211 runs (spin-polarised): from 20 s (26 atoms, 96 k-points) to 6.3 min (156 atoms, 16 k-points) on 16 vCPUs (AMD EPYC), summing to 5.4 h.", "PBEsol+U single point, 2 runs (26 atoms, 32 k-points, spin-polarised): 22 to 29 s each on 4 vCPUs (AMD EPYC).", "PBEsol+U single point (26 atoms, 160 k-points, spin-polarised): 28 s on 16 vCPUs (AMD EPYC).", "PBEsol+U search for the lowest filling of the orbitals (26 atoms, 12 k-points, spin-polarised, light settings): 2.3 min on 4 vCPUs (AMD EPYC).", "PBEsol+U relaxation (26 atoms, 32 k-points, spin-polarised, 7 steps): 16 s on 16 vCPUs (AMD EPYC).", "PBEsol+U single point with band energies, 3 runs (26 atoms, 160 k-points, spin-polarised): from 25 s (bands at 15 k-points) to 37 s (bands at 143 k-points) on 16 vCPUs (AMD EPYC), summing to 90 s.", "PBEsol+U DFPT permittivity and Born charges with their ground state (26 atoms, 80 k-points, 320-point k-mesh for the field's response in a reduced basis, spin-polarised): 18 min on 32 vCPUs (AMD EPYC).", "phonopy, phonon spectrum and thermal properties from given force constants (13 atoms): 8 s on 4 vCPUs (AMD EPYC).", "phonopy, phonon density of states from given force constants (13 atoms): 4 s on 4 vCPUs (AMD EPYC).", "phonopy, phonon dispersion from given force constants (13 atoms): 2 s on 4 vCPUs (AMD EPYC).", "Together these used 96 vCPU-hours."]}}